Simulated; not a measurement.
{"formula": "K2SrPbF8", "space_group": "P2/m", "property": "effective masses", "method": {"name": "r²SCAN without spin–orbit coupling or phonons, as the bare bands' conductivity masses, averaged over each edge's carriers at 300 K", "program": "The DFT code and BoltzTraP2 26.3.1", "known_error": "We have no test on bands as narrow as its holes', whose masses depend strongly on the functional, and whose real carriers often hop as small polarons, while in our tests the electrons' masses of 12 semiconductors were 8% off HSE06's."}, "notes": ["A carrier's mass is the harmonic mean over directions.", "The distance to the next band is the least at one k-point, among the states within 0.1 eV of the edge.", "Spin–orbit coupling on its heavy atoms can change the masses markedly.", "Values are capped at 50 mₑ. A heavier mass is only rough, and the interpolation's noise can make it far too light.", "Coordinates of k are in the reciprocal axes of the conventional cell.", "The remaining notes are on the crystal's structure and ground state.", "The gap of a halide in r²SCAN is typically 25 to 35% too narrow, by our tests."], "values": {"electron_mass_mₑ": 1.6, "electron_masses_by_direction_mₑ": {"along a": 1.0, "normal to the ab plane": 2.0, "along b": 2.2}, "electron_density_of_states_mass_mₑ": 1.5, "effective_density_of_conduction_states_at_300_K_per_cm3": 4.6e+19, "conduction_bottom_at": "Γ", "distance_to_the_next_conduction_band_eV": "over 5", "hole_mass_mₑ": 5.5, "hole_masses_by_direction_mₑ": {"along c": 2.1, "normal to the bc plane": 18, "along b": "over 50"}, "hole_density_of_states_mass_mₑ": 12, "effective_density_of_valence_states_at_300_K_per_cm3": 1e+21, "valence_top_at": "zone-boundary point k = (0, 0.5, 0)", "distance_to_the_next_valence_band_eV": 0.14}, "structure": {"cell": {"a": 3.994, "b": 7.975, "c": 6.158, "beta": 93.46}, "sites": [["K", "2i", 0, 0.2487, 0], ["Sr", "1g", 0.5, 0, 0.5], ["Pb", "1h", 0.5, 0.5, 0.5], ["F", "2m", 0.0125, 0, 0.7317], ["F", "2n", 0.0371, 0.5, 0.3033], ["F", "4o", 0.4656, 0.2898, 0.7077]], "relaxed_in": "r²SCAN", "starting_structure": "a calculated one from the Alexandria database"}, "ground_state": {"method": "r²SCAN", "program": "dft", "energy_above_hull_meV_per_atom": 54, "magnetic_order": "none"}, "notes_on_the_results": {"notes": ["Electrons, whose edge lies at Γ: 1.02 mₑ along a, 2.00 normal to the ab plane and 2.23 along b, with a harmonic mean of 1.56. Their density-of-states mass, with all bands and valleys, is 1.51 mₑ. At the edge's own wavevector, the next band lies 5.37 eV higher. Among the states within 0.1 eV of the edge, that vertical distance falls to about 5.06 eV.", "The valence band comes within 0.02 eV of its top at Γ too.", "Holes, whose edge lies at the zone-boundary point k = (0, 0.5, 0): 2.06 mₑ along c, 18.2 normal to the bc plane and 4300 along b, with a harmonic mean of 5.54. Their band comes within 0.02 eV of that edge at Γ, where the gap counts as direct. Their density-of-states mass, with all bands and valleys, is 11.7 mₑ. At the edge's own wavevector, the next band lies 0.31 eV lower. Among the states within 0.1 eV of the edge, that vertical distance falls to about 0.14 eV."]}, "run_times": {"this_property": ["r²SCAN single point with band energies, 5 runs (12 atoms, 48 k-points): from 9 s (bands at 90 k-points) to 17 s (bands at 297 k-points) on 16 vCPUs (Intel Xeon), summing to 63 s.", "BoltzTraP2, band interpolation and Boltzmann transport (12 atoms, 6 bands, 558 irreducible k-points): 11 s on 4 vCPUs (AMD EPYC).", "Together these used 18 vCPU-minutes."]}}